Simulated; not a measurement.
{"series": "Guests making the same hops into vacancies of amorphous TaN, in which only the guest changes", "guest": "Ge", "host": "amorphous TaN", "what": "One Ge atom on a site of Ta, hopping into a vacancy of that site's element beside it. A real glass needn't diffuse by vacancies, which can close up, above all when it's warm.", "method": "Plane-wave PAW DFT in our DFT code, in neutral cells at the host's own lattice, with a Gaussian smearing of 0.1 eV and no vibrational terms. r²SCAN relaxed the atoms to about 0.025 eV/Å, and ran climbing-image elastic bands to 0.06, at the one k-point (¼, ¼, ¼) and without the program's default test that a top has only one unstable direction. Its energies are single points with a search for lower electronic states, on a shifted 2×2×2 mesh, with a smooth cutoff centred on 510 eV, and are extrapolated to no smearing. PBEsol and RPBE have the same structures, scaled to the host's volume in that functional, with no relaxation or search of their own, so a very low barrier can come out negative. They start from r²SCAN's state, or for a foreign guest from V to Ni afresh, with a moment on it.", "search": "The learned potential PET-MAD-S 1.6 tried 24 random vacancies, each with up to three of its nearest like atoms. 23 stayed open at both ends of a hop with a barrier, and each took its easiest such hop. r²SCAN ran 12 of them for the host's own atom, and these are among those that it confirmed. So they aren't a fair sample of all its sites, and probably favour that atom over a guest. A guest starts from that atom's band. The potential also relaxed three bowed paths for it, and r²SCAN ran the lowest that went another way, if that was about as low. Other neighbours' hops, and the vacancy's way back round the guest, weren't tried.", "definitions": "The substitution energy is that of exchanging a host atom for the guest, with both elements as reservoirs. It and the binding count from any lower state to which the host relaxed once its atom was put back (host_settled_by_eV). A vacancy's formation energy is against its own element too. The binding is positive where the guest makes the vacancy cheaper to form. The barrier is the path's top over its start. The activation over the host's own atom is the guest's barrier, less that atom's on the same hop and less the binding. An element's reference is its crystal, relaxed in each functional: diamond-type Ge; body-centred cubic Ta. A rate is (kT/h) exp(−barrier/kT), with that prefactor assumed, for a guest that is already at the start. It ignores the hop back, and so is no rate of diffusion. Neighbours lie within 0.45 Å of the sum of the two covalent radii. Charges and volumes are Bader's, and are null where the program warned of unstable basins at or beside the guest, and for Be, whose charges proved erratic. Moments are Hirshfeld's, and in a host that is otherwise no magnet a small one on the cell alone may be an artefact. atoms_near lists those within 3.6 Å of the guest, by their x, y and z from it in Å. band is at the one k-point, and gives each image's distance of the guest from its start in Å, and its energy in eV. Of the other bands, an unfinished one was usually stopped as too high, so its top is no saddle, and one to no well ends under 0.05 eV below its top. band's_warnings are the program's own codes. estimated_change_at_a_relaxed_volume_eV comes from the pressures and the bulk modulus, and isn't included in any value.", "lab_check": "This sort of host hasn't been checked. In metallic glasses, changes between guests in the main method's mean activation over the host's own atom missed those in measured activation energies of diffusion by 105% of their size.", "known_errors": "Sites differ, and one guest's barriers in one host scatter by a median 60% of their mean. A missed path leaves a barrier too high. Twice as many bowed paths from another seed moved 48 barriers by a mean of 0.000 eV (0.0% of their mean size). Going from the one k-point to the mesh moved 1309 barriers of voids and vacancies by a mean of 0.05 eV (5% of their mean size), and a 3×3×3 mesh then moved 16 voids' barriers by a mean of 0.02 eV (1% of their mean size). VASP's r²SCAN, on the same structures, differed from 23 barriers by a mean of 0.005 eV (0.5% of their mean size). The test of a top's order left 13 voids' barriers unchanged, 12 of them in metallic glasses. Three more, in trial cells of nitrides, gave no comparison, as the repeat found a lower start. No larger cell was tried.", "the_host": {"cells": "3 periodic cells with no surface, chosen from four or five for a low energy and no strong Bragg peak, though so small a cell can be partly ordered or demixed. Learned potentials quenched them from the melt (NEP89, under 1 GPa, at about 600 K/ps; PET-MAD-S 1.6 at about 300 K/ps), with springs to keep hot anions from pairing. The learned PET-MAD-S 1.6 annealed each briefly and kept whichever of 430 or more local disturbances, swaps of unlike atoms among them, lowered it, and r²SCAN relaxed it to about zero stress. Such a glass can still settle further, and a deposited film can be more porous, less pure or crystalline.", "atoms_in_a_cell": {"N": 56, "Ta": 56}, "in_r²SCAN_without_spin": {"density_g_cm3": 13.41, "one_cell's_rough_bulk_modulus_GPa": 250, "states_at_the_Fermi_level_per_eV_and_atom": 0.26, "mean_Bader_charges_e": {"N": -1.7, "Ta": 1.7}}}, "over_the_hops": {"on_Ta_sites": {"substitution_energy_eV": {"count": 4, "mean": {"r²SCAN": 2.93, "PBEsol": 2.76, "RPBE": 2.58}, "r²SCAN's_range": [0.88, 3.91], "r²SCAN's_standard_error": 0.69, "methods'_agreement_beyond_0.05_eV": {"on_each_member's_sign": {"agree": 4, "disagree": 0}, "on_each_pair's_order": {"agree": 5, "disagree": 0, "too_close_to_tell": 1}}}, "activation_over_the_host's_own_atom_eV": {"count": 3, "mean": {"r²SCAN": -1.16, "PBEsol": -1.33, "RPBE": -1.21}, "r²SCAN's_range": [-1.59], "r²SCAN's_standard_error": 0.21, "methods'_agreement_beyond_0.05_eV": {"on_each_member's_sign": {"agree": 3, "disagree": 0}, "on_each_pair's_order": {"agree": 2, "disagree": 0, "too_close_to_tell": 1}}}}}, "hops": [{"hop": 1, "cell": 1, "between_sites_of": "Ta", "substitution_energy_eV": {"r²SCAN": 3.32, "PBEsol": 3.21, "RPBE": 2.92}, "activation_over_the_host's_own_atom_eV": {"PBEsol": -0.97}, "barrier_of_the_host's_own_atom_eV": {"r²SCAN": 1.26, "PBEsol": 1.33, "RPBE": 1.25}, "vacancy's_formation_energy_with_no_guest_eV": {"r²SCAN": 1.42, "PBEsol": 1.67, "RPBE": 1.04}, "in_r²SCAN": {"with_no_vacancy": {"distance_from_the_site_Å": 0.3, "neighbours": {"N": {"count": 2, "shortest_Å": 2.02, "mean_Å": 2.03}, "Ta": {"count": 6, "shortest_Å": 2.7, "mean_Å": 2.94}}, "charge_e": 0.52, "volume_Å³": 14.1, "moment_μB": 0.0}, "at_the_start": {"neighbours": {"N": {"count": 2, "shortest_Å": 1.95, "mean_Å": 2.01}, "Ta": {"count": 5, "shortest_Å": 2.82, "mean_Å": 3.04}}, "charge_e": 0.76, "volume_Å³": 15.9, "moment_μB": 0.0}, "at_the_top": {"neighbours": {"N": {"count": 2, "shortest_Å": 1.91, "mean_Å": 1.99}, "Ta": {"count": 5, "shortest_Å": 2.73, "mean_Å": 3.11}}, "charge_e": 0.87, "volume_Å³": 16.4, "moment_μB": 0.0, "atoms_near": "N -1.22 -1.05 -1.04; N -0.84 1.29 1.39; N 2.23 0.79 0.73; N 1.57 -2.02 -0.41; Ta 0.84 2.53 0.61; N -1.36 -1.97 1.85; Ta -2.18 -0.09 2.19; Ta 0.04 -2.55 -1.79; N 2.09 1.04 -2.19; Ta 0.46 -3.02 1.23; Ta 2.51 -0.92 -1.99; Ta -2.52 -2.35 0.06; Ta 3.19 -1.23 0.79; N -0.75 3.42 -0.63"}, "moving_most_across_the_top": "the guest", "at_the_end": {"neighbours": {"N": {"count": 1, "shortest_Å": 2.1, "mean_Å": 2.1}, "Ta": {"count": 5, "shortest_Å": 2.72, "mean_Å": 2.95}}, "charge_e": -0.16, "volume_Å³": 21.6, "moment_μB": 0.0}, "jump_Å": 2.51, "neighbours_left_behind": 6, "other_atoms_that_moved_over_1_Å": ["N 1.2"], "band": [[0.0, 0.0], [0.3, 0.07], [0.8, -0.42], [1.8, -1.26], [2.2, -1.75], [2.2, -1.95], [2.2, -2.09], [2.5, -2.35], [2.5, -2.36], [2.5, -2.69], [2.5, -2.72]], "band's_warnings": ["neb_end_point"], "other_bands'_tops_eV": ["0.07"], "moved_with_spin": false, "rise_in_the_cell's_pressure_from_start_to_top_GPa": -0.04, "estimated_change_at_a_relaxed_volume_eV": {"barrier": 0.0}}}, {"hop": 2, "cell": 2, "between_sites_of": "Ta", "substitution_energy_eV": {"r²SCAN": 3.91, "PBEsol": 3.78, "RPBE": 3.61}, "activation_over_the_host's_own_atom_eV": {"r²SCAN": -1.59, "PBEsol": -1.88, "RPBE": -1.5}, "barrier_of_the_host's_own_atom_eV": {"r²SCAN": 1.63, "RPBE": 1.68}, "vacancy's_formation_energy_with_no_guest_eV": {"r²SCAN": 2.39, "PBEsol": 2.97, "RPBE": 1.88}, "in_r²SCAN": {"with_no_vacancy": {"distance_from_the_site_Å": 0.1, "neighbours": {"N": {"count": 3, "shortest_Å": 1.89, "mean_Å": 1.94}, "Ta": {"count": 7, "shortest_Å": 2.88, "mean_Å": 3.06}}, "charge_e": 1.33, "volume_Å³": 10.6, "moment_μB": 0.0}, "at_the_start": {"neighbours": {"N": {"count": 4, "shortest_Å": 1.83, "mean_Å": 1.9}, "Ta": {"count": 6, "shortest_Å": 3.13, "mean_Å": 3.26}}, "charge_e": 2.03, "volume_Å³": 9.4, "moment_μB": 0.0, "atoms_near": "N 1.45 -0.39 -1.05; N -1.49 1.09 -0.13; N -0.95 -1.69 0.19; N 1.36 0.69 1.27; N -0.77 0.46 2.68; N 2.01 -1.92 1.08; Ta 3.10 -0.23 0.35; Ta -0.58 -2.67 -1.74; Ta 0.39 2.21 2.36; Ta 1.45 -0.84 2.80; Ta 0.43 -3.11 1.11; N 0.58 2.24 -2.40; Ta -1.71 -1.44 2.48; Ta -1.21 3.14 0.07; Ta -2.64 1.37 1.81; N 0.78 3.37 0.56"}, "at_the_top": {"neighbours": {"N": {"count": 4, "shortest_Å": 1.86, "mean_Å": 1.97}, "Ta": {"count": 4, "shortest_Å": 2.94, "mean_Å": 3.18}}, "charge_e": 1.94, "volume_Å³": 9.6, "moment_μB": 0.0, "atoms_near": "N 1.54 -0.45 -0.93; N -1.72 0.74 0.10; N 1.35 0.59 1.43; N -0.89 -1.86 0.38; N 0.29 1.87 -1.45; Ta -1.04 2.75 0.06; N -0.73 0.19 2.89; Ta 3.07 -0.43 0.59; N 1.99 -2.06 1.34; Ta 0.34 2.07 2.52; Ta -0.60 -2.90 -1.49; Ta 1.26 -0.91 3.00; Ta 2.13 1.29 -2.38; Ta -2.60 1.16 2.01; Ta 0.43 -3.29 1.32; N 0.81 3.40 0.85; Ta -1.77 -1.70 2.63"}, "moving_most_across_the_top": "the guest", "at_the_end": {"neighbours": {"N": {"count": 3, "shortest_Å": 1.97, "mean_Å": 1.99}, "Ta": {"count": 5, "shortest_Å": 2.9, "mean_Å": 3.2}}, "charge_e": 1.27, "volume_Å³": 14.0, "moment_μB": 0.0}, "jump_Å": 1.58, "neighbours_left_behind": 7, "other_atoms_that_moved_over_1_Å": [], "band": [[0.0, 0.0], [0.1, 0.02], [0.1, 0.27], [0.3, 0.52], [0.8, 0.11], [0.9, 0.09], [0.9, 0.08], [0.8, 0.09], [1.1, -0.11], [1.4, -0.69], [1.6, -0.84]], "moved_with_spin": false, "rise_in_the_cell's_pressure_from_start_to_top_GPa": -0.91, "estimated_change_at_a_relaxed_volume_eV": {"barrier": 0.0}}}, {"hop": 3, "cell": 2, "between_sites_of": "Ta", "no_barrier": "The guest hardly rests at its start, as its path rises by under 0.05 eV, on the band or in the single points.", "no_binding": "The pair falls from its start with hardly any barrier, so that is no resting place.", "substitution_energy_eV": {"r²SCAN": 3.59, "PBEsol": 3.26, "RPBE": 3.09}, "barrier_of_the_host's_own_atom_eV": {"r²SCAN": 1.21, "PBEsol": 1.28, "RPBE": 1.1}, "vacancy's_formation_energy_with_no_guest_eV": {"r²SCAN": 2.35, "PBEsol": 2.76, "RPBE": 1.87}, "in_r²SCAN": {"with_no_vacancy": {"distance_from_the_site_Å": 0.5, "neighbours": {"N": {"count": 2, "shortest_Å": 1.94, "mean_Å": 1.97}, "Ta": {"count": 7, "shortest_Å": 2.79, "mean_Å": 3.01}}, "charge_e": 0.68, "volume_Å³": 14.3, "moment_μB": 0.0}, "at_the_start": {"neighbours": {"N": {"count": 2, "shortest_Å": 1.82, "mean_Å": 1.87}, "Ta": {"count": 4, "shortest_Å": 2.59, "mean_Å": 2.88}}, "charge_e": 0.91, "volume_Å³": 14.2, "moment_μB": 0.0, "atoms_near": "N 0.47 1.74 -0.24; N 0.31 -1.42 -1.27; Ta -1.13 -2.33 0.18; N -2.25 1.42 0.02; Ta 1.87 -1.93 0.09; N 0.34 -2.11 1.64; N 2.91 -0.23 -0.53; Ta 2.56 0.63 1.49; N -1.36 0.41 2.75; N 1.39 -0.19 2.90; Ta -1.00 2.99 -0.71; N -1.04 0.13 -3.21; Ta -3.53 -0.05 0.24; N -2.79 -1.81 1.30"}}}, {"hop": 4, "cell": 3, "between_sites_of": "Ta", "doubts": ["Some of these results are doubtful; see the notes after them."], "substitution_energy_eV": {"r²SCAN": 0.88, "PBEsol": 0.77, "RPBE": 0.7}, "activation_over_the_host's_own_atom_eV": {"r²SCAN": -0.97, "PBEsol": -1.14, "RPBE": -1.21}, "barrier_of_the_host's_own_atom_eV": {"r²SCAN": 2.21, "PBEsol": 2.28, "RPBE": 2.02}, "vacancy's_formation_energy_with_no_guest_eV": {"PBEsol": 2.16, "RPBE": 1.32}, "host_settled_by_eV": {"r²SCAN": 0.4}, "in_r²SCAN": {"with_no_vacancy": {"distance_from_the_site_Å": 0.4, "neighbours": {"N": {"count": 1, "shortest_Å": 2.02, "mean_Å": 2.02}, "Ta": {"count": 6, "shortest_Å": 2.67, "mean_Å": 2.76}}, "charge_e": -0.25, "volume_Å³": 16.4, "moment_μB": 0.0}, "at_the_start": {"neighbours": {"N": {"count": 1, "shortest_Å": 2.05, "mean_Å": 2.05}, "Ta": {"count": 6, "shortest_Å": 2.71, "mean_Å": 2.92}}, "charge_e": -0.14, "volume_Å³": 20.0, "moment_μB": 0.0, "atoms_near": "N 1.11 -1.69 0.33; Ta 1.54 -1.43 -1.71; N 0.21 -0.36 2.76; Ta -2.84 0.21 -0.25; Ta -0.43 1.53 2.38; N -2.22 0.79 1.70; N -0.36 -2.25 -1.84; N 1.27 0.38 -2.63; Ta 2.54 1.16 -0.97; Ta -1.07 -0.39 -2.79; N -2.08 1.10 -1.91; N 2.70 0.85 1.09; Ta -1.65 -1.17 2.40; N -0.84 -2.84 1.69; Ta 1.19 -2.21 2.36; Ta 3.27 -1.13 0.66; Ta 0.13 -3.59 -0.14"}, "at_the_top": {"neighbours": {"N": {"count": 1, "shortest_Å": 1.96, "mean_Å": 1.96}, "Ta": {"count": 4, "shortest_Å": 2.74, "mean_Å": 2.96}}, "charge_e": 0.51, "volume_Å³": 17.5, "moment_μB": 0.0}, "moving_most_across_the_top": "the guest", "at_the_end": {"neighbours": {"N": {"count": 3, "shortest_Å": 1.94, "mean_Å": 2.07}, "Ta": {"count": 4, "shortest_Å": 2.89, "mean_Å": 3.04}}, "charge_e": 1.08, "volume_Å³": 14.8, "moment_μB": 0.0}, "jump_Å": 2.49, "neighbours_left_behind": 5, "other_atoms_that_moved_over_1_Å": [], "band": [[0.0, 0.0], [0.3, 0.22], [0.6, 0.4], [0.7, 0.41], [0.9, 0.92], [1.3, 0.9], [1.6, 0.91], [1.9], [2.3, 0.69], [2.4, 0.71], [2.5, 0.74]], "band's_warnings": ["neb_end_point"], "moved_with_spin": false, "rise_in_the_cell's_pressure_from_start_to_top_GPa": 0.99, "estimated_change_at_a_relaxed_volume_eV": {"barrier": -0.02}}, "notes_on_the_results": {"doubts": ["The end lies under 0.05 eV below the top, on the band or in the single points, so the guest may fall straight back.", "The host settled by 0.4 eV around this guest, so its cell is no longer quite the one that other guests met.", "At the start, a host atom lies over 1 Å from its place in the hop of the host's own atom."]}}], "run_times": ["r²SCAN relaxations and elastic bands in our DFT code, for a hop into a vacancy, 4 runs (111 atoms): 43 to 79 s each on one H200.", "searches for lower electronic states, and single points in r²SCAN, PBEsol and RPBE, in our DFT code, 5 runs (111 to 112 atoms): 43 to 142 s each on one H200.", "a search for paths on the learned potential PET-MAD-S 1.6, 4 runs (111 atoms): 639 to 1,376 s each on 4 vCPUs (AMD EPYC).", "r²SCAN relaxations and elastic bands in our DFT code, for a hop into a vacancy, 4 runs (111 atoms): 46 to 134 s each on one H100.", "searches for lower electronic states, and single points in r²SCAN, PBEsol and RPBE, in our DFT code, 11 runs (111 to 112 atoms): 38 to 139 s each on one H100.", "r²SCAN relaxations in our DFT code, of a guest on the host's site, 4 runs (112 atoms): 323 to 442 s each on 8 vCPUs (AMD EPYC).", "r²SCAN relaxation of an element's crystal in our DFT code, 2 runs (1 to 2 atoms): 7 to 11 s each on 8 vCPUs (AMD EPYC).", "PBEsol relaxation of an element's crystal in our DFT code, 2 runs (1 to 2 atoms): 6 to 8 s each on 8 vCPUs (AMD EPYC).", "RPBE relaxation of an element's crystal in our DFT code, 2 runs (1 to 2 atoms): 7 to 9 s each on 8 vCPUs (AMD EPYC)."]}